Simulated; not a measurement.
{"formula": "Pd2PtAu", "space_group": "P4/mmm", "property": "relaxed structure and formation energy", "method": {"name": "r²SCAN", "program": "our DFT code", "known_error": "On alloys and other crystals with few anions or none in our tests, it missed measured formation enthalpies by 0.05 eV per atom and volumes by 1.5% on average. Its competing phases and elements may have used any of our builds. Put on one zero, their energies agreed within 0.13 meV per atom in nine of ten, but about one magnetic run in fifty ended in another state."}, "notes": ["A learned potential took the relaxation's first steps, and DFT finished it. No distortion of lower symmetry was looked for, except any that an order of spins or orbitals brings, so the crystal may be unstable against one.", "The values with spin–orbit coupling rest on a further run, with no atom moved and the spins started along c. All the others leave it out. In our tests on six compounds, our DFT code and VASP differed by 0.01 eV per atom on average in the coupling's effect on the formation energy.", "The hull is built from a list of measured and predicted phases of these elements, in the same method. Most of those were relaxed by a learned potential and then loosely by DFT, which in a few left the potential's cell as it was.", "In our tests the cohesive energies of 22 transition metals missed by 0.4 eV per atom on average, and a compound carries its elements' errors in proportion.", "The states at the Fermi level are averaged over about 0.1 eV.", "The formation energy is relative to fcc Pd (ferromagnetic in r²SCAN, unlike the real metal; the moments lower that metal by about 10 meV per Pd atom), fcc Pt and fcc Au.", "Our list of phases has no other structure of this formula, so none was compared.", "The magnetic orders were compared without spin–orbit coupling, which is strong on Pt, and can change which is lowest."], "caution": "Some of these results are doubtful; see the notes after them.", "structure": {"cell": {"a": 2.805, "c": 7.949}, "sites": [["Pd", "2g", 0, 0, 0.2425], ["Pt", "1c", 0.5, 0.5, 0], ["Au", "1d", 0.5, 0.5, 0.5]], "relaxed_in": "r²SCAN", "before_relaxation": {"source": "a calculated one from the Alexandria database", "space_group": "P4/mmm", "cell": {"a": 2.829, "c": 8.027}, "sites": [["Pd", "2g", 0, 0, 0.2428], ["Pt", "1c", 0.5, 0.5, 0], ["Au", "1d", 0.5, 0.5, 0.5]]}}, "values": {"formation_energy_eV_per_atom": -0.051, "energy_above_hull_meV_per_atom": 24, "cohesive_energy_eV_per_atom": 4.38, "band_gap_eV": 0.0, "states_at_fermi_level_per_eV_per_atom": 0.97, "unenhanced_sommerfeld_coefficient_mJ_per_K2_per_mol_of_atoms": 2.29, "density_g_per_cm3": 16.06, "volume_Å3_per_atom": 15.64, "magnetic_order": "ferromagnetic", "kind_of_order_is_decided_in_this_method": false, "net_moment_μB_per_formula_unit": 0.95, "formation_energy_with_spin_orbit_eV_per_atom": -0.063, "band_gap_with_spin_orbit_eV": 0.0, "states_at_fermi_level_with_spin_orbit_per_eV_per_atom": 1.31, "dimensions_of_bonding": 3, "is_polar": false, "nearest_neighbours_Å": {"Pd–Pt": 2.77, "Au–Au": 2.81}, "neighbours": {"Pd": "4 Pt at 2.77 Å, 4 Pd at 2.81 Å and 4 Au at 2.85 Å [cuboctahedron]", "Pt": "8 Pd at 2.77 Å and 4 Pt at 2.81 Å [cuboctahedron]", "Au": "4 Au at 2.81 Å and 8 Pd at 2.85 Å [cuboctahedron]"}, "shortest_distances_of_other_pairs_Å": {"Pt–Au": 3.97}, "lowest_mixture_of_other_formulas": [{"formula": "PdAu", "space_group": "I4_1/amd", "share_of_atoms": 0.5, "formation_energy_eV_per_atom": -0.111, "structure_is_from": "our own calculations"}, {"formula": "PdPt", "space_group": "R-3m", "share_of_atoms": 0.5, "formation_energy_eV_per_atom": -0.04, "structure_is_from": "the Materials Project"}], "energy_above_that_mixture_meV_per_atom": 24}, "notes_on_the_results": {"notes": ["Another state ties with parallel spins, which are shown by convention.", "The magnetic order is undecided, since the lowest states are too close to rank with confidence. DFT often gives a metal weak moments that the real one lacks, so this one's may not be real.", "Spin–orbit coupling's change in the states at the Fermi level is so large that it may come from a sharp peak in the density of states, and is then unreliable.", "Spin–orbit coupling takes its largest spin moment from 0.32 to 0.09 μB."]}, "run_times": {"relaxation_and_ground_state": ["The learned potential PET-MAD, first guess at the structure, which DFT may not use (4 atoms): 11 s on 4 vCPUs (AMD EPYC).", "Our DFT code, r²SCAN single point, 12 runs: from 10 s (4 atoms, 128 k-points, spin-polarised) to 34 s (8 atoms, 324 k-points, spin-polarised, light settings) on 4 vCPUs (Intel Xeon), summing to 3.7 min.", "Our DFT code, r²SCAN single point (8 atoms, 1,734 k-points, spin-polarised): 40 s on 16 vCPUs (Intel Xeon).", "Our DFT code, r²SCAN relaxation, 2 runs (4 atoms, 588 k-points, spin-polarised, 6 steps): 24 to 26 s each on 4 vCPUs (Intel Xeon).", "Our DFT code, r²SCAN relaxation, 2 runs (4 atoms, spin-polarised, 5 steps): 11 s (3,380 k-points) and 12 s (3,468 k-points) on 16 vCPUs (AMD EPYC).", "Our DFT code, r²SCAN single point, 6 runs (8 atoms, spin-polarised, light settings): from 2.5 min (300 k-points) to 3.5 min (294 k-points) on 4 vCPUs (Intel Xeon), summing to 17 min.", "Our DFT code, r²SCAN single point, 3 runs (spin-polarised, light settings): from 14 s (8 atoms, 300 k-points) to 2.1 min (16 atoms, 256 k-points) on 16 vCPUs (AMD EPYC), summing to 2.8 min.", "Our DFT code, r²SCAN single point with band energies (4 atoms, 3,468 k-points, bands at 313 k-points, spin-polarised): 13 s on 16 vCPUs (AMD EPYC).", "Our DFT code, r²SCAN single point with density of states (4 atoms, 2,000 k-points, spin-polarised): 43 s on 4 vCPUs (Intel Xeon).", "Our DFT code, r²SCAN+SOC single point with density of states (4 atoms, 2,000 k-points): 20 s on 16 vCPUs (AMD EPYC).", "Together these used 2.7 vCPU-hours."]}}